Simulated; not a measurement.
{"formula": "Cs4AsBr", "space_group": "C2/c", "property": "band gap", "method": {"name": "HSE06, without phonons or spin–orbit coupling, but for the values that name the coupling", "program": "dft", "known_error": "In our tests on 27 semiconductors to which it gave under 1 eV, HSE06 missed the measured gap by 0.2 eV on average."}, "notes": ["HSE06's band edges were sought on its k-mesh, at points where the ground state's bands lie at or near their edges, and where its own levels pointed to a narrower gap. So a place that symmetry doesn't fix is usually taken from those bands, and is only rough.", "The change that spin–orbit coupling makes to the gap is from HSE06 made self-consistent with it.", "Coordinates of k are in the reciprocal axes of the conventional cell."], "values": {"band_gap_eV": 0.43, "gap_type": "indirect", "valence_top_at": "near k = (0.65, 0.02, −0.21)", "conduction_bottom_at": "Γ", "least_direct_gap_eV": 0.48, "least_direct_gap_at": "Γ", "band_gap_with_spin_orbit_eV": 0.42, "least_direct_gap_with_spin_orbit_eV": 0.46}, "structure": {"cell": {"a": 11.108, "b": 15.768, "c": 8.133, "beta": 122.46}, "sites": [["Cs", "8f", 0.1289, 0.178, 0.0738], ["Cs", "8f", 0.1877, 0.4442, 0.2571], ["As", "4e", 0, 0.6358, 0.25], ["Br", "4e", 0, 0.0084, 0.25]], "relaxed_in": "r²SCAN+rVV10", "starting_structure": "a calculated one from the Alexandria database"}, "ground_state": {"method": "r²SCAN+rVV10", "program": "dft", "energy_above_hull_meV_per_atom": 43, "band_gap_eV": 0.14, "magnetic_order": "none"}, "run_times": {"this_property": ["HSE06 single point with band energies, 2 runs (12 atoms, 3×3×3 k-mesh): 17 s (bands at 7 k-points) and 72 s (bands at 5 k-points) on 32 vCPUs.", "HSE06 single point with band energies, 2 runs (12 atoms, 8 k-points, bands at 5 k-points): 19 to 23 s each on 16 vCPUs (AMD EPYC).", "r²SCAN+SOC single point with band energies (12 atoms, 3×3×3 k-mesh, with a search for the band edges over many further k-points): 25 s on 16 vCPUs (AMD EPYC).", "HSE06+SOC single point with band energies, 2 runs (12 atoms, 8 k-points): 2.0 min (bands at 5 k-points) and 2.7 min (bands at 1 k-point) on 32 vCPUs (Intel Xeon).", "r²SCAN single point, 2 runs (12 atoms): 11 s (16 k-points) and 14 s (60 k-points) on 4 vCPUs.", "r²SCAN single point with band energies, 2 runs (12 atoms, 40 k-points): 10 s (bands at 20 k-points) and 18 s (bands at 80 k-points) on 16 vCPUs (AMD EPYC).", "Together these used 3.8 vCPU-hours."]}}